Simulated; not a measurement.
{"formula": "K2ZnCr4O14·2H2O", "space_group": "P-1", "property": "dielectric response", "method": {"name": "r²SCAN perturbation theory, at 0 K", "program": "dft", "known_error": "In our tests against measurements, in r²SCAN, electronic permittivities under 5, in transition metals' compounds, were typically 10% off (4 crystals), and static ones under 20 were 4% off (85, mostly measured at room temperature), but no tested crystal was molecular or hydrogen-bonded."}, "notes": ["Harmonic stretches of bonds to H lie several per cent above the real ones.", "Any group that turns in the real crystal, and would add to the static permittivity, is held here in one orientation.", "The indices and the reflectance, at normal incidence, hold well below the gap and above the vibrations, and the polarisability is by Clausius and Mossotti's relation. A single permittivity is a mean over directions, and the single index and the reflectance follow from the mean electronic permittivity. The principal indices are listed lowest first, and the birefringence is their spread.", "Tensors have x along a and y in the plane of a and b, and a Born tensor is that of the atom at its site's listed position, with a row for each direction of the field. An element's sites are numbered in the structure's order.", "The listed frequencies are harmonic, at Γ and transverse, with each degenerate set given once. Stability away from Γ wasn't calculated.", "The remaining notes are on the crystal's structure and ground state.", "In a chromate or an alkali metal's vanadate, the gap in r²SCAN can be too wide, as four were by 15 to 23% in our tests."], "values": {"static_permittivity": 6.54, "electronic_permittivity": 3.0, "ionic_permittivity": 3.54, "refractive_index": 1.73, "principal_refractive_indices": [1.663, 1.699, 1.829], "birefringence": 0.166, "reflectance_below_the_gap": 0.072, "electronic_polarisability_Å3_per_formula_unit": 34.6, "static_permittivity_tensor": [[6.41, -0.4, -0.28], [-0.4, 7.08, 0.7], [-0.28, 0.7, 6.13]], "electronic_permittivity_tensor": [[2.92, -0.22, -0.04], [-0.22, 3.15, 0.16], [-0.04, 0.16, 2.92]], "born_charges_e": [{"site": "K", "mean": 1.37, "tensor": [[1.46, 0.07, -0.04], [0.1, 1.28, -0.11], [0.08, -0.13, 1.38]]}, {"site": "Zn", "mean": 2.77, "tensor": [[2.15, -0.13, 0.23], [-0.42, 3.48, -0.38], [0.37, 0.29, 2.69]]}, {"site": "Cr1", "mean": 2.98, "tensor": [[2.65, -1.25, -0.23], [-0.14, 3.25, 0.19], [-0.05, 0.45, 3.05]]}, {"site": "Cr2", "mean": 2.96, "tensor": [[3.13, -0.06, -0.37], [-0.85, 2.93, 0.55], [-0.45, 0.16, 2.82]]}, {"site": "O1", "mean": -1.14, "tensor": [[-1.98, 0.06, 0.59], [0, -0.58, 0], [0.76, -0.07, -0.85]]}, {"site": "O2", "mean": -0.99, "tensor": [[-1.35, -0.01, -0.75], [0.07, -0.32, -0.04], [-0.67, 0.02, -1.31]]}, {"site": "O3", "mean": -1.4, "tensor": [[-0.6, -0.04, -0.02], [-0.03, -2.72, -0.91], [0, -0.9, -0.89]]}, {"site": "O4", "mean": -1.31, "tensor": [[-0.61, 0.38, -0.44], [0.16, -1.63, 0.95], [-0.22, 0.81, -1.69]]}, {"site": "O5", "mean": -1.16, "tensor": [[-1.32, -0.18, -0.21], [-0.17, -1.13, -0.14], [0.08, -0.09, -1.02]]}, {"site": "O6", "mean": -1.13, "tensor": [[-0.8, -0.5, 0.33], [-0.3, -1.38, 0.64], [0.29, 0.76, -1.22]]}, {"site": "O7", "mean": -1.07, "tensor": [[-1.22, -0.05, -0.67], [-0.2, -0.66, -0.25], [-1.0, -0.4, -1.34]]}, {"site": "O8", "mean": -1.69, "tensor": [[-1.94, 1.34, 1.04], [1.31, -2.03, -1.07], [0.9, -0.88, -1.1]]}, {"site": "H1", "mean": 0.56, "tensor": [[0.76, -0.18, 0.39], [-0.16, 0.37, 0.02], [0.18, 0.13, 0.54]]}, {"site": "H2", "mean": 0.64, "tensor": [[0.75, 0.5, 0.25], [0.42, 0.89, 0.37], [-0.08, 0, 0.28]]}], "infrared_active_frequencies_cm-1": [63, 74, 80, 90, 108, 111, 123, 127, 137, 150, 177, 180, 207, 231, 237, 249, 270, 339, 351, 364, 371, 380, 385, 410, 420, 501, 605, 750, 801, 865, 934, 963, 996, 997, 1009, 1020, 1632, 3324, 3543], "permittivity_that_each_adds": [0.06, 0.32, 0.45, 0.18, 0.29, 0.29, 0.02, 0.3, 0.15, 0.06, 0.17, 0.19, 0.09, 0.08, 0.05, 0.0, 0.03, 0.0, 0.04, 0.02, 0.02, 0.01, 0.03, 0.01, 0.01, 0.07, 0.01, 0.32, 0.01, 0.03, 0.04, 0.05, 0.01, 0.05, 0.05, 0.04, 0.0, 0.01, 0.01], "other_optical_frequencies_cm-1": [53, 59, 75, 80, 85, 93, 96, 114, 123, 124, 145, 156, 187, 226, 233, 242, 257, 312, 338, 370, 380, 387, 392, 406, 424, 511, 611, 768, 781, 863, 922, 966, 982, 991, 1021, 1032, 1635, 3322, 3544], "highest_polar_longitudinal_frequency_cm-1": 3554}, "structure": {"cell": {"a": 6.731, "b": 7.709, "c": 7.868, "alpha": 88.41, "beta": 80.95, "gamma": 64.11}, "sites": [["K", "2i", 0.2953, 0.2568, 0.3266], ["Zn", "1a", 0, 0, 0], ["Cr", "2i", 0.2552, 0.7972, 0.3388], ["Cr", "2i", 0.2776, 0.4964, 0.8408], ["O", "2i", 0.0291, 0.788, 0.4264], ["O", "2i", 0.151, 0.478, 0.6924], ["O", "2i", 0.166, 0.7132, 0.9259], ["O", "2i", 0.2045, 0.9516, 0.1863], ["O", "2i", 0.2426, 0.0475, 0.8323], ["O", "2i", 0.2815, 0.3407, 0.9831], ["O", "2i", 0.37, 0.8565, 0.4748], ["O", "2i", 0.4418, 0.5628, 0.2516], ["H", "2i", 0.1813, 0.0995, 0.7276], ["H", "2i", 0.2595, 0.1525, 0.8872]], "relaxed_in": "r²SCAN", "starting_structure": "a measured one from the Crystallography Open Database"}, "ground_state": {"method": "r²SCAN", "program": "dft", "energy_above_hull_meV_per_atom": 0, "magnetic_order": "none"}, "notes_on_the_results": {"notes": ["Of the 3.54 that the ions add to the mean permittivity, 0.45 comes from the vibration at 80 cm⁻¹ (kinetic energy 68% K and 22% O), 0.32 from that at 74 cm⁻¹ (70% O and 21% K) and 0.32 from that at 750 cm⁻¹ (62% O, 23% H and 16% Cr). The polar vibrations' mean frequency, weighted by what each adds and taken over inverse squares, is 118 cm⁻¹.", "The lowest optical vibration's kinetic energy is 62% O and 30% Cr, and the highest one's 94% H.", "The structure's symmetry forbids piezoelectricity."]}, "run_times": {"this_property": ["r²SCAN DFPT Γ-point phonons, permittivity and Born charges with their ground state (27 atoms, 48 k-points, further k-points of its own for the field's response): 66 s on 16 vCPUs (AMD EPYC)."]}}